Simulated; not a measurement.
{"material": "β-Al₀.₇₅Ga₁.₂₅O₃/β-Al₀.₂₅Ga₁.₇₅O₃ on β-Al₀.₇₅Ga₁.₂₅O₃(010)", "family": "junctions of β-Ga₂O₃'s alloys", "design": {"substrate": "beta-Al0.75Ga1.25O3", "face": "010", "first": "beta-Al0.75Ga1.25O3", "second": "beta-Al0.25Ga1.75O3"}, "junction": "β-Al₀.₇₅Ga₁.₂₅O₃/β-Al₀.₂₅Ga₁.₇₅O₃ on β-Al₀.₇₅Ga₁.₂₅O₃(010)", "structure": "β-gallia", "substrate": "β-Al₀.₇₅Ga₁.₂₅O₃", "face": "(010)", "method": {"program": "dft", "version": "0.2.0 for most permittivities and relaxations of superlattices", "settings": "PAW at 520 eV. Each layer is relaxed in r²SCAN as a strained bulk crystal. Its band edges are those of a dielectric-dependent hybrid, which is PBE0 with its share of exact exchange set once to the inverse of the layer's electronic permittivity in r²SCAN. r²SCAN adds the shifts from a finer k-mesh and from spin–orbit coupling. The potentials at the atoms of an r²SCAN superlattice line up the two layers, whose middles are held while the interfaces relax, and the barriers are the mean of its two interfaces'."}, "check_against_measurements": {"summary": "The barrier for electrons was compared with 10 measured junctions of β-(Al,Ga)₂O₃ on β-Ga₂O₃ (Bhuiyan et al., 2020, 2021 and 2023; Wakabayashi et al., 2018), each a valence offset from photoemission plus measured gaps, with up to 52% Al, which was rounded to eighths. Its mean error was 0.07 eV in a value and 0.12 eV in a change between two junctions, but nine of the ten come from one laboratory and are uncertain by 0.15 to 0.2 eV, and four are on (100), which isn't offered here since its calculated value depends by up to 0.2 eV on where the alloy's cell is cut. The barrier for holes, on which the type of alignment rests, failed its check, and the face's effect, alloys with In or more Al, other substrates and the gaps are unchecked.", "properties": {"barrier for electrons": {"bar": "met", "least_change_taken_as_resolved": "0.2 eV"}}, "failed": {"barrier for holes": "an error in a change of 0.133 eV, against a bar of 0.06 and 0.125 for predicting no change"}}, "warnings": "An alloy is one small ordered cell, the interfaces are undoped, and the atoms don't vibrate. Whether a layer could be grown, or would relax its strain, separate or take another structure, is untested.", "definitions": "The barrier for electrons is the second layer's conduction edge less the first's, and that for holes is the first's valence edge less the second's. Of the four methods, the last is the result, and the only one that the check against measurements speaks of. The substrate only sets the lattice in the plane. Strain is positive under tension, against a lattice that in an alloy is interpolated linearly between calculated ones.", "barriers_from_the_first_layer_into_the_second_eV": {"r²SCAN": {"electrons": -0.512, "holes": 0.133}, "HSE06": {"electrons": -0.491, "holes": 0.119}, "dielectric-dependent hybrid": {"electrons": -0.557, "holes": 0.008}, "that hybrid with spin–orbit coupling": {"electrons": -0.556, "holes": 0.008}}, "calculated_alignment": "between straddling and staggered, as one barrier is under 0.1 eV", "layers": [{"material": "β-Al₀.₇₅Ga₁.₂₅O₃", "is_an_ordered_model_of_an_alloy": true, "strains_along_the_cell_vectors_in_the_plane_percent": [0.0, 0.0], "principal_strains_in_the_plane_percent": [-0.0, 0.0], "strain_along_the_growth_percent": -0.58, "mean_bonds_A": {"Al–O": 1.932, "Ga–O": 1.984, "Ga–O in tetrahedra": 1.841}, "electronic_permittivity_r2scan": 3.44, "share_of_exact_exchange": 0.29, "orbitals_of_the_edges_r2scan": {"valence": {"O 2p": 0.985, "Ga 3d": 0.005}, "conduction": {"O 2s": 0.309, "O 2p": 0.053, "Al 3s": 0.129, "Ga 4s": 0.496, "Ga 4p": 0.012}}, "gap_eV": {"r²SCAN": 3.689, "HSE06": 4.825, "dielectric-dependent hybrid": 5.972, "that hybrid with spin–orbit coupling": 5.973}, "structure_before_relaxing_A": {"symbols": ["O", "O", "O", "O", "O", "O", "O", "O", "O", "O", "O", "O", "Al", "Al", "Al", "Ga", "Ga", "Ga", "Ga", "Ga"], "cell": [[5.738, 0.0, 0.0], [-2.903396, 11.732079, 0.0], [0.0, 0.0, 2.991]], "positions": [[0.15212, 1.935793, 0.0], [2.728206, 2.02965, 0.0], [0.034582, 5.819111, 0.0], [2.800022, 5.912968, 0.0], [0.106397, 9.70243, 0.0], [2.682484, 9.796286, 0.0], [4.25172, 0.046928, 1.4955], [1.558095, 3.83639, 1.4955], [4.134182, 3.930247, 1.4955], [-1.299578, 7.801833, 1.4955], [1.276508, 7.895689, 1.4955], [-1.417117, 11.685151, 1.4955], [2.949113, 3.988907, 0.0], [-0.114509, 7.743172, 0.0], [1.337189, 1.877133, 1.4955], [1.497415, 9.854947, 1.4955], [4.300404, 1.055887, 0.0], [-1.4658, 10.676192, 0.0], [-0.014102, 4.810153, 1.4955], [2.848706, 6.921927, 1.4955]]}, "structure_after_relaxing_A": {"symbols": ["O", "O", "O", "O", "O", "O", "O", "O", "O", "O", "O", "O", "Al", "Al", "Al", "Ga", "Ga", "Ga", "Ga", "Ga"], "cell": [[5.738, 0.0, 0.0], [-2.903396, 11.732079, 0.0], [0.0, 0.0, 2.973587]], "positions": [[0.208004, 1.953868, 0.0], [2.710891, 2.075685, 0.0], [0.019542, 5.85516, 0.0], [2.798989, 5.834285, 0.0], [0.080509, 9.649936, 0.0], [2.70541, 9.78351, 0.0], [4.257364, 0.053898, 1.486793], [1.571164, 3.815975, 1.486793], [4.086894, 3.926455, 1.486793], [-1.266184, 7.754303, 1.486793], [1.24166, 7.859703, 1.486793], [-1.412066, 11.775427, 1.486793], [2.919724, 3.990357, 0.0], [-0.10968, 7.711602, 0.0], [1.368629, 1.90306, 1.486793], [1.4819, 9.856323, 1.486793], [4.317412, 1.122059, 0.0], [-1.453386, 10.705687, 0.0], [-0.030738, 4.787496, 1.486793], [2.850003, 6.906006, 1.486793]]}}, {"material": "β-Al₀.₂₅Ga₁.₇₅O₃", "is_an_ordered_model_of_an_alloy": true, "strains_along_the_cell_vectors_in_the_plane_percent": [-0.81, -0.92], "principal_strains_in_the_plane_percent": [-0.95, -0.8], "strain_along_the_growth_percent": 0.35, "mean_bonds_A": {"Al–O": 1.937, "Ga–O": 1.987, "Ga–O in tetrahedra": 1.837}, "electronic_permittivity_r2scan": 3.65, "share_of_exact_exchange": 0.274, "orbitals_of_the_edges_r2scan": {"valence": {"O 2p": 0.984, "Ga 3d": 0.012}, "conduction": {"O 2s": 0.318, "O 2p": 0.027, "Al 3s": 0.039, "Ga 4s": 0.606, "Ga 4p": 0.009}}, "gap_eV": {"r²SCAN": 3.311, "HSE06": 4.453, "dielectric-dependent hybrid": 5.424, "that hybrid with spin–orbit coupling": 5.424}, "structure_before_relaxing_A": {"symbols": ["O", "O", "O", "O", "O", "O", "O", "O", "O", "O", "O", "O", "Al", "Ga", "Ga", "Ga", "Ga", "Ga", "Ga", "Ga"], "cell": [[5.738, 0.0, 0.0], [-2.903396, 11.732079, 0.0], [0.0, 0.0, 3.039041]], "positions": [[0.15212, 1.935793, 0.0], [2.728206, 2.02965, 0.0], [0.034582, 5.819111, 0.0], [2.800022, 5.912968, 0.0], [0.106397, 9.70243, 0.0], [2.682484, 9.796286, 0.0], [4.25172, 0.046928, 1.51952], [1.558095, 3.83639, 1.51952], [4.134182, 3.930247, 1.51952], [-1.299578, 7.801833, 1.51952], [1.276508, 7.895689, 1.51952], [-1.417117, 11.685151, 1.51952], [2.949113, 3.988907, 0.0], [-0.114509, 7.743172, 0.0], [1.337189, 1.877133, 1.51952], [1.497415, 9.854947, 1.51952], [4.300404, 1.055887, 0.0], [-1.4658, 10.676192, 0.0], [-0.014102, 4.810153, 1.51952], [2.848706, 6.921927, 1.51952]]}, "structure_after_relaxing_A": {"symbols": ["O", "O", "O", "O", "O", "O", "O", "O", "O", "O", "O", "O", "Al", "Ga", "Ga", "Ga", "Ga", "Ga", "Ga", "Ga"], "cell": [[5.738, 0.0, 0.0], [-2.903396, 11.732079, 0.0], [0.0, 0.0, 3.033523]], "positions": [[0.150831, 1.986139, 0.0], [2.74504, 2.091732, 0.0], [0.018194, 5.799113, 0.0], [2.810382, 5.839872, 0.0], [0.112684, 9.698446, 0.0], [2.696232, 9.793895, 0.0], [4.266268, 0.055815, 1.516762], [1.597789, 3.863208, 1.516762], [4.080465, 3.94175, 1.516762], [-1.322211, 7.789975, 1.516762], [1.275036, 7.873872, 1.516762], [-1.41569, 11.71517, 1.516762], [2.940242, 3.997435, 0.0], [-0.121284, 7.711579, 0.0], [1.355335, 1.89736, 1.516762], [1.501309, 9.857779, 1.516762], [4.302253, 1.084507, 0.0], [-1.454451, 10.683296, 0.0], [-0.029918, 4.768587, 1.516762], [2.837533, 6.871264, 1.516762]]}}], "superlattice": {"thicknesses_A": {"β-Al₀.₂₅Ga₁.₇₅O₃": 10.6, "β-Al₀.₇₅Ga₁.₂₅O₃": 10.4}, "atoms_held": [2, 5, 9, 12, 16, 19, 22, 25, 29, 32, 36, 39, 44, 47, 50, 53, 58, 61, 64, 67, 71, 74, 78, 81, 85, 88, 93, 96, 100, 103, 107, 110, 113, 116, 121, 124, 127, 130, 135, 138], "structure_before_relaxing_A": {"symbols": ["O", "O", "O", "O", "O", "O", "O", "O", "O", "O", "O", "O", "O", "O", "O", "O", "O", "O", "O", "O", "O", "O", "O", "O", "O", "O", "O", "O", "O", "O", "O", "O", "O", "O", "O", "O", "O", "O", "O", "O", "O", "O", "Al", "Al", "Al", "Al", "Ga", "Ga", "Ga", "Ga", "Ga", "Ga", "Ga", "Ga", "Ga", "Ga", "Ga", "Ga", "Ga", "Ga", "Ga", "Ga", "Ga", "Ga", "Ga", "Ga", "Ga", "Ga", "Ga", "Ga", "O", "O", "O", "O", "O", "O", "O", "O", "O", "O", "O", "O", "O", "O", "O", "O", "O", "O", "O", "O", "O", "O", "O", "O", "O", "O", "O", "O", "O", "O", "O", "O", "O", "O", "O", "O", "O", "O", "O", "O", "O", "O", "Al", "Al", "Al", "Al", "Al", "Al", "Al", "Al", "Al", "Al", "Al", "Ga", "Ga", "Ga", "Ga", "Ga", "Ga", "Ga", "Ga", "Ga", "Ga", "Ga", "Ga", "Ga", "Ga", "Ga", "Ga", "Ga"], "cell": [[5.738, 0.0, 0.0], [-2.903396, 11.732079, 0.0], [0.0, 0.0, 21.024885]], "positions": [[0.150831, 1.986139, -0.0], [0.150831, 1.986139, 3.033523], [0.150831, 1.986139, 6.067046], [0.150831, 1.986139, 9.100569], [2.74504, 2.091732, 3.033523], [2.74504, 2.091732, 6.067046], [2.74504, 2.091732, 9.100569], [0.018194, 5.799113, -0.0], [0.018194, 5.799113, 3.033523], [0.018194, 5.799113, 6.067046], [0.018194, 5.799113, 9.100569], [2.810382, 5.839872, 3.033523], [2.810382, 5.839872, 6.067046], [2.810382, 5.839872, 9.100569], [0.112684, 9.698446, -0.0], [0.112684, 9.698446, 3.033523], [0.112684, 9.698446, 6.067046], [0.112684, 9.698446, 9.100569], [2.696232, 9.793895, 3.033523], [2.696232, 9.793895, 6.067046], [2.696232, 9.793895, 9.100569], [4.266268, 0.055815, 1.516762], [4.266268, 0.055815, 4.550285], [4.266268, 0.055815, 7.583808], [1.597789, 3.863208, 1.516762], [1.597789, 3.863208, 4.550285], [1.597789, 3.863208, 7.583808], [1.597789, 3.863208, 10.617331], [4.080465, 3.94175, 1.516762], [4.080465, 3.94175, 4.550285], [4.080465, 3.94175, 7.583808], [-1.322211, 7.789975, 1.516762], [-1.322211, 7.789975, 4.550285], [-1.322211, 7.789975, 7.583808], [-1.322211, 7.789975, 10.617331], [1.275036, 7.873872, 1.516762], [1.275036, 7.873872, 4.550285], [1.275036, 7.873872, 7.583808], [-1.41569, 11.71517, 1.516762], [-1.41569, 11.71517, 4.550285], [-1.41569, 11.71517, 7.583808], [-1.41569, 11.71517, 10.617331], [2.940242, 3.997435, -0.0], [2.940242, 3.997435, 3.033523], [2.940242, 3.997435, 6.067046], [2.940242, 3.997435, 9.100569], [-0.121284, 7.711579, 3.033523], [-0.121284, 7.711579, 6.067046], [-0.121284, 7.711579, 9.100569], [1.355335, 1.89736, 1.516762], [1.355335, 1.89736, 4.550285], [1.355335, 1.89736, 7.583808], [1.501309, 9.857779, 1.516762], [1.501309, 9.857779, 4.550285], [1.501309, 9.857779, 7.583808], [1.501309, 9.857779, 10.617331], [4.302253, 1.084507, -0.0], [4.302253, 1.084507, 3.033523], [4.302253, 1.084507, 6.067046], [4.302253, 1.084507, 9.100569], [-1.454451, 10.683296, 3.033523], [-1.454451, 10.683296, 6.067046], [-1.454451, 10.683296, 9.100569], [-0.029918, 4.768587, 1.516762], [-0.029918, 4.768587, 4.550285], [-0.029918, 4.768587, 7.583808], [2.837533, 6.871264, 1.516762], [2.837533, 6.871264, 4.550285], [2.837533, 6.871264, 7.583808], [2.837533, 6.871264, 10.617331], [0.208004, 1.953868, 12.104124], [0.208004, 1.953868, 15.077711], [0.208004, 1.953868, 18.051298], [2.710891, 2.075685, 12.104124], [2.710891, 2.075685, 15.077711], [2.710891, 2.075685, 18.051298], [2.710891, 2.075685, 0.0], [0.019542, 5.85516, 12.104124], [0.019542, 5.85516, 15.077711], [0.019542, 5.85516, 18.051298], [2.798989, 5.834285, 12.104124], [2.798989, 5.834285, 15.077711], [2.798989, 5.834285, 18.051298], [2.798989, 5.834285, 0.0], [0.080509, 9.649936, 12.104124], [0.080509, 9.649936, 15.077711], [0.080509, 9.649936, 18.051298], [2.70541, 9.78351, 12.104124], [2.70541, 9.78351, 15.077711], [2.70541, 9.78351, 18.051298], [2.70541, 9.78351, 0.0], [4.257364, 0.053898, 10.61733], [4.257364, 0.053898, 13.590917], [4.257364, 0.053898, 16.564504], [4.257364, 0.053898, 19.538091], [1.571164, 3.815975, 13.590917], [1.571164, 3.815975, 16.564504], [1.571164, 3.815975, 19.538091], [4.086894, 3.926455, 10.61733], [4.086894, 3.926455, 13.590917], [4.086894, 3.926455, 16.564504], [4.086894, 3.926455, 19.538091], [-1.266184, 7.754303, 13.590917], [-1.266184, 7.754303, 16.564504], [-1.266184, 7.754303, 19.538091], [1.24166, 7.859703, 10.61733], [1.24166, 7.859703, 13.590917], [1.24166, 7.859703, 16.564504], [1.24166, 7.859703, 19.538091], [1.49133, 0.043348, 13.590917], [1.49133, 0.043348, 16.564504], [1.49133, 0.043348, 19.538091], [2.919724, 3.990357, 12.104124], [2.919724, 3.990357, 15.077711], [2.919724, 3.990357, 18.051298], [-0.10968, 7.711602, 12.104124], [-0.10968, 7.711602, 15.077711], [-0.10968, 7.711602, 18.051298], [-0.10968, 7.711602, 0.0], [1.368629, 1.90306, 10.61733], [1.368629, 1.90306, 13.590917], [1.368629, 1.90306, 16.564504], [1.368629, 1.90306, 19.538091], [1.4819, 9.856323, 13.590917], [1.4819, 9.856323, 16.564504], [1.4819, 9.856323, 19.538091], [4.317412, 1.122059, 12.104124], [4.317412, 1.122059, 15.077711], [4.317412, 1.122059, 18.051298], [-1.453386, 10.705687, 12.104124], [-1.453386, 10.705687, 15.077711], [-1.453386, 10.705687, 18.051298], [-1.453386, 10.705687, 0.0], [-0.030738, 4.787496, 10.61733], [-0.030738, 4.787496, 13.590917], [-0.030738, 4.787496, 16.564504], [-0.030738, 4.787496, 19.538091], [2.850003, 6.906006, 13.590917], [2.850003, 6.906006, 16.564504], [2.850003, 6.906006, 19.538091]]}, "structure_after_relaxing_A": {"symbols": ["O", "O", "O", "O", "O", "O", "O", "O", "O", "O", "O", "O", "O", "O", "O", "O", "O", "O", "O", "O", "O", "O", "O", "O", "O", "O", "O", "O", "O", "O", "O", "O", "O", "O", "O", "O", "O", "O", "O", "O", "O", "O", "Al", "Al", "Al", "Al", "Ga", "Ga", "Ga", "Ga", "Ga", "Ga", "Ga", "Ga", "Ga", "Ga", "Ga", "Ga", "Ga", "Ga", "Ga", "Ga", "Ga", "Ga", "Ga", "Ga", "Ga", "Ga", "Ga", "Ga", "O", "O", "O", "O", "O", "O", "O", "O", "O", "O", "O", "O", "O", "O", "O", "O", "O", "O", "O", "O", "O", "O", "O", "O", "O", "O", "O", "O", "O", "O", "O", "O", "O", "O", "O", "O", "O", "O", "O", "O", "O", "O", "Al", "Al", "Al", "Al", "Al", "Al", "Al", "Al", "Al", "Al", "Al", "Ga", "Ga", "Ga", "Ga", "Ga", "Ga", "Ga", "Ga", "Ga", "Ga", "Ga", "Ga", "Ga", "Ga", "Ga", "Ga", "Ga"], "cell": [[5.738, 0.0, 0.0], [-2.903396, 11.732079, 0.0], [0.0, 0.0, 21.024885]], "positions": [[0.180038, 1.965577, -0.041152], [0.149761, 1.985842, 3.031067], [0.150831, 1.986139, 6.067046], [0.182684, 1.967362, 9.153807], [2.742933, 2.095243, 3.030851], [2.74504, 2.091732, 6.067046], [2.730423, 2.085034, 9.142318], [0.021522, 5.854167, 0.022028], [0.02, 5.805069, 3.04015], [0.018194, 5.799113, 6.067046], [0.019314, 5.80089, 9.089465], [2.816775, 5.848364, 3.02836], [2.810382, 5.839872, 6.067046], [2.80562, 5.841204, 9.098727], [0.086705, 9.648937, 0.012148], [0.109633, 9.692978, 3.031499], [0.112684, 9.698446, 6.067046], [0.106319, 9.70149, 9.097985], [2.695929, 9.780843, 3.032569], [2.696232, 9.793895, 6.067046], [2.704502, 9.790983, 9.096801], [4.264439, 0.058544, 1.520148], [4.266268, 0.055815, 4.550285], [4.273553, 0.064913, 7.588417], [1.592005, 3.864064, 1.518269], [1.597789, 3.863208, 4.550285], [1.594831, 3.857916, 7.587065], [1.574612, 3.815642, 10.606152], [4.087529, 3.93715, 1.518712], [4.080465, 3.94175, 4.550285], [4.079385, 3.930141, 7.586311], [-1.289728, 7.76927, 1.462767], [-1.322211, 7.789975, 4.550285], [-1.323613, 7.789046, 7.586789], [-1.2947, 7.769093, 10.658498], [1.261471, 7.868697, 1.47254], [1.275036, 7.873872, 4.550285], [1.272997, 7.878409, 7.587756], [-1.413262, 11.716042, 1.52878], [-1.41569, 11.71517, 4.550285], [-1.414266, 11.721145, 7.576543], [-1.411615, 11.773538, 10.593996], [2.932593, 3.995207, 0.014415], [2.940333, 3.99962, 3.032616], [2.940242, 3.997435, 6.067046], [2.930605, 3.992994, 9.098614], [-0.128957, 7.712295, 3.019193], [-0.121284, 7.711579, 6.067046], [-0.130139, 7.714029, 9.112103], [1.346996, 1.898631, 1.506108], [1.355335, 1.89736, 4.550285], [1.347657, 1.897711, 7.597113], [1.493074, 9.856069, 1.520667], [1.501309, 9.857779, 4.550285], [1.502004, 9.860859, 7.584214], [1.493956, 9.85821, 10.600812], [4.309414, 1.102638, 0.011479], [4.298828, 1.088521, 3.036143], [4.302253, 1.084507, 6.067046], [4.310694, 1.102529, 9.102117], [-1.458975, 10.681321, 3.037988], [-1.454451, 10.683296, 6.067046], [-1.455016, 10.705647, 9.101609], [-0.030478, 4.789816, 1.515953], [-0.029918, 4.768587, 4.550285], [-0.03427, 4.767505, 7.5799], [2.84521, 6.888645, 1.513737], [2.837533, 6.871264, 4.550285], [2.833589, 6.874192, 7.582401], [2.842367, 6.888327, 10.607404], [0.213102, 1.947821, 12.0997], [0.208004, 1.953868, 15.077711], [0.210373, 1.946476, 18.048448], [2.715201, 2.072877, 12.096703], [2.710891, 2.075685, 15.077711], [2.71366, 2.07623, 18.052121], [2.728849, 2.085561, -0.028301], [0.021178, 5.852643, 12.090207], [0.019542, 5.85516, 15.077711], [0.022171, 5.854655, 18.055156], [2.792092, 5.828343, 12.100688], [2.798989, 5.834285, 15.077711], [2.797339, 5.838793, 18.054827], [2.801495, 5.834965, 0.014285], [0.082579, 9.654572, 12.100569], [0.080509, 9.649936, 15.077711], [0.079545, 9.647374, 18.055504], [2.704592, 9.801777, 12.097416], [2.70541, 9.78351, 15.077711], [2.704098, 9.787338, 18.057023], [2.695863, 9.796737, 0.015824], [4.258372, 0.052098, 10.601684], [4.256644, 0.058441, 13.586756], [4.257364, 0.053898, 16.564504], [4.250728, 0.046565, 19.542113], [1.570414, 3.812741, 13.585999], [1.571164, 3.815975, 16.564504], [1.572627, 3.819811, 19.5408], [4.078874, 3.940684, 10.602807], [4.086696, 3.92913, 13.585743], [4.086894, 3.926455, 16.564504], [4.086893, 3.944114, 19.544062], [-1.265221, 7.748925, 13.594375], [-1.266184, 7.754303, 16.564504], [-1.261528, 7.750373, 19.541345], [1.25827, 7.86978, 10.64813], [1.243325, 7.860583, 13.591213], [1.24166, 7.859703, 16.564504], [1.245473, 7.856763, 19.543493], [1.495059, 0.042485, 13.586793], [1.49133, 0.043348, 16.564504], [1.493668, 0.039298, 19.552834], [2.919203, 3.987728, 12.094937], [2.919724, 3.990357, 15.077711], [2.92087, 3.994772, 18.056403], [-0.104108, 7.714254, 12.115232], [-0.10968, 7.711602, 15.077711], [-0.108824, 7.710198, 18.0498], [-0.10198, 7.711622, -0.002006], [1.375177, 1.90349, 10.617312], [1.369517, 1.901156, 13.591577], [1.368629, 1.90306, 16.564504], [1.37506, 1.904835, 19.528397], [1.482818, 9.86061, 13.585545], [1.4819, 9.856323, 16.564504], [1.481359, 9.85302, 19.547434], [4.322089, 1.116493, 12.092255], [4.317412, 1.122059, 15.077711], [4.318865, 1.117672, 18.056071], [-1.447922, 10.711625, 12.092061], [-1.453386, 10.705687, 15.077711], [-1.452575, 10.70845, 18.057274], [-1.45129, 10.689214, 0.011452], [-0.029611, 4.773907, 10.605179], [-0.029717, 4.790577, 13.584825], [-0.030738, 4.787496, 16.564504], [-0.025407, 4.793132, 19.549774], [2.850347, 6.902548, 13.586848], [2.850003, 6.906006, 16.564504], [2.854604, 6.901933, 19.548222]]}}, "run_times": ["r²SCAN relaxation of a strained layer in the DFT code, 2 runs (20 atoms): 25 to 28 s each on 16 vCPUs (AMD EPYC).", "r²SCAN bands and permittivity of a strained layer in the DFT code, 2 runs (20 atoms): 78 to 152 s each on 16 vCPUs (AMD EPYC).", "r²SCAN, HSE06, dielectric-dependent hybrid and spin–orbit levels of a strained layer in the DFT code, 2 runs (20 atoms): 71 to 82 s each on 16 vCPUs (AMD EPYC).", "r²SCAN relaxation of the superlattice (140 atoms): 151 s on 16 vCPUs (Intel Xeon)."]}